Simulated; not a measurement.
{"material": "HfO2 with uncompensated vacancies on 1.56% of the O sites, as a (001) film at -2% biaxial strain", "series": ["HfO2 with n uncompensated anion vacancies, in a cell of 32 formula units, as a (001) film at -2% strain: the number n changes", "Fluorite oxides with 1 uncompensated anion vacancy, in a cell of 32 formula units, as a (001) film at -2% strain: the host changes", "HfO2 with 1 uncompensated anion vacancy, in a cell of 32 formula units, as a (001) film: the strain changes"], "method": "Plane-wave PAW DFT in our DFT code, with static nuclei, in a neutral periodic cell of 32 formula units, Hf32O63. Structures were searched with the learned potential PET-MAD, which also proposed the steps, and relaxed on r²SCAN+rVV10's forces at the k-point (¼, ¼, ¼). Values in r²SCAN, PBEsol and LDA are each relaxed again in that functional, on its own lattice, and HSE06's are single points on the r²SCAN+rVV10 structures. Energies, gaps and charges are taken on four k-points that include Γ, after a search for lower electronic states, which also tries spin in the main method, and in the others if the gap is narrow. A gap is between the last filled and the first empty level there, a defect's included. The smooth cutoff is centred at 570 eV, or 510 eV in HSE06. The film is a bulk cell with no surfaces, whose plane is held at this strain from the same composition's stress-free polar phase (positive is tensile). It can stretch and shear out of that plane. The polar phase's long axis is a, its polar and spacer layers alternate along b, and its polar axis is c. Space groups are those of the pure oxides. Each phase was tested for a plateau by relaxing its atoms further, towards 0.001 eV/Å, and then its cell if they moved, and any fall of over 0.5 meV per formula unit was kept. Coordinations are Hoppe's effective ones, with their weighted bond lengths. Uncompensated vacancies were put in one at a time, and r²SCAN+rVV10 tried each on every distinct site of each stress-free phase. The search for the tetragonal phase leans against forms in which Hf and Zr lose their eighth bond, and of two searches for a sevenfold phase, one that keeps it whole is preferred to one that half collapses. Each rival phase is clamped to the same plane, in the lowest of the orientations that fit it best. The polar phase has the film's named orientation, and is listed again in its own lowest one, which is the fair match for its rivals. Lattices are in the first one's axes. The orientations that are tried follow the pure phase's shape and symmetry, so with dopants or vacancies an untried one can lie lower. The other methods keep the main one's orientations, which needn't be their lowest, as the functionals differ in how far they favour a denser one. A phase that wasn't found may last in an orientation that fits less well. Two cells' levels are lined up by the mean electrostatic potential at their O atoms. There is no vibrational, surface or interface energy.", "known_errors": ["The checks against measurements give mean differences, for r²SCAN+rVV10 unless another method is named. Our marks were set beforehand. A value's is in brackets, and changes between compositions or stresses have to be within 50% of their size, with 80% going the right way.", "The polar phase's lattice constants, against measured ones of HfO2 with Ce, Y or Zr and of ZrO2: 0.6% off on 16 values (mark 1%). This met our marks.", "The HSE06 gap, against a film of Hf0.5Zr0.5O2: 6% too high on 1 value (mark 10%). This met our marks.", "The tetragonal phase's energy over the monoclinic's at 0 K, against the heats of that change in hot HfO2 and ZrO2: 28% too high on 2 values (mark 30%); the change is 98% off. This missed our marks.", "Whether the dopants with which one lab found a high remanent polarisation (Y, La, Sr, Ba, Nd, Sm and Er) favour polar over monoclinic HfO2, at 6.25%, more than those with a low one (Al, Ga, In, Mg, Co and Ni): 42 of 42 pairs go the right way. This met our marks. The order within either group wasn't tested.", "Which way HfO2's phases move with more Y, Sr, Ba, Mg or Ce, against experiment: 5 of 6 go the right way. This met our marks. The wrong one is Mg's.", "Other dopants weren't checked, nor the effects of vacancies or strain.", "VASP's r²SCAN+rVV10 differs by 6% on 23 energies (of 36 meV per formula unit on average).", "In undoped crystals, on 33 energies (of 47 meV per formula unit on average), the differences from the RPA are 6% for r²SCAN+rVV10, 33% for r²SCAN, 13% for PBEsol, 35% for LDA and 50% for HSE06.", "A doped cell's stress-free phases are searched twice, the second time harder. So a lower form may remain.", "Another quasi-random arrangement of the dopants changed 84 energies between phases by 24% on average, and 28 meV per formula unit at most."], "energy_over_the_polar_phase_meV_per_formula_unit": {"monoclinic (P2₁/c)": {"r²SCAN+rVV10": -30.7, "r²SCAN": -46.8, "PBEsol": -45.9, "LDA": -34.8, "HSE06": -50.7, "methods_agree_on_the_sign": "yes"}, "antipolar orthorhombic (Pbca)": {"r²SCAN+rVV10": -49.1, "r²SCAN": -44.6, "PBEsol": -45.3, "LDA": -48.5, "HSE06": -54.7, "methods_agree_on_the_sign": "yes"}, "tetragonal (P4₂/nmc)": {"r²SCAN+rVV10": 70.5, "r²SCAN": 72.0, "PBEsol": 65.1, "LDA": 57.2, "HSE06": 57.8, "methods_agree_on_the_sign": "yes"}, "non-polar orthorhombic (Pbcn)": {"r²SCAN+rVV10": 46.2, "r²SCAN": 3.1, "PBEsol": 45.6, "LDA": 103.3, "HSE06": -29.2, "methods_agree_on_the_sign": "no"}, "best-oriented polar": {"r²SCAN+rVV10": -22.5, "r²SCAN": -21.9, "PBEsol": -21.6, "LDA": -22.6, "HSE06": -33.4, "methods_agree_on_the_sign": "yes"}}, "lowest_of_these": {"r²SCAN+rVV10": "antipolar", "r²SCAN": "monoclinic", "PBEsol": "monoclinic or antipolar (within 2 meV)", "LDA": "antipolar", "HSE06": "antipolar"}, "changes": {"from": "HfO2 with uncompensated vacancies on 1.56% of the O sites, as a (001) film at 0% biaxial strain", "the monoclinic (P2₁/c) phase's energy over that of the polar phase in the film's named orientation, in meV per formula unit": {"r²SCAN+rVV10": 3.0, "r²SCAN": 1.5, "PBEsol": 3.5, "LDA": 4.6, "HSE06": 2.3, "methods_agree_on_the_sign": "too close to tell"}, "the antipolar orthorhombic (Pbca) phase's energy over that of the polar phase in the film's named orientation, in meV per formula unit": {"r²SCAN+rVV10": -29.7, "r²SCAN": -29.2, "PBEsol": -28.4, "LDA": -29.5, "HSE06": -42.4, "methods_agree_on_the_sign": "yes"}, "the tetragonal (P4₂/nmc) phase's energy over that of the polar phase in the film's named orientation, in meV per formula unit": {"r²SCAN+rVV10": -12.0, "r²SCAN": -10.4, "PBEsol": -13.0, "LDA": -17.5, "HSE06": -19.8, "methods_agree_on_the_sign": "yes"}, "the non-polar orthorhombic (Pbcn) phase's energy over that of the polar phase in the film's named orientation, in meV per formula unit": {"r²SCAN+rVV10": -53.0, "r²SCAN": -53.8, "PBEsol": -49.4, "HSE06": -53.8, "methods_agree_on_the_sign": "yes among these, but there is no value in LDA", "note": "The other case's record lists a doubt on this."}, "the best-oriented polar phase's energy over that of the polar phase in the film's named orientation, in meV per formula unit": {"r²SCAN+rVV10": -22.5, "r²SCAN": -21.9, "PBEsol": -21.6, "LDA": -22.6, "HSE06": -33.4, "methods_agree_on_the_sign": "yes"}, "the polar phase's gap, in eV": {"r²SCAN+rVV10": 0.08, "r²SCAN": 0.08, "PBEsol": 0.07, "LDA": 0.06, "HSE06": 0.09, "methods_agree_on_the_sign": "yes"}, "the polar phase's last filled and first empty levels, in eV": {"HSE06": [-0.04, 0.05]}}, "phases": {"polar orthorhombic (Pca2₁)": {"search": "PET-MAD relaxed 1 start, of which 1 kept this phase, and r²SCAN+rVV10 refined 2.", "r²SCAN+rVV10": {"a_b_c_A": [5.125, 4.916, 5.103], "volume_per_cation_site_A3": 32.15, "by_element": {"Hf": {"coordination": 6.7, "bond_A": 2.114, "bader_charge_e": 2.69}, "O": {"coordination": 3.4, "bond_A": 2.112, "bader_charge_e": -1.36}}, "mean_anion_shifts_from_fluorite_A": {"tetragonal_along_a": 0.345, "polar_along_c": 0.306, "antipolar_along_c": 0.306}, "mean_stress_in_the_plane_GPa": -10.5, "rms_shift_from_the_pure_phase_A": 0.06}, "r²SCAN": {"a_b_c_A": [5.14, 4.929, 5.117]}, "PBEsol": {"a_b_c_A": [5.122, 4.916, 5.103]}, "LDA": {"a_b_c_A": [5.078, 4.877, 5.061]}, "gap_eV": {"r²SCAN+rVV10": 2.17, "r²SCAN": 2.16, "PBEsol": 1.79, "LDA": 1.73, "HSE06": 2.84}, "lowest_sites_found": [{"what": "anion vacancy", "bonded_sites": ["Hf", "Hf", "Hf", "Hf"]}]}, "monoclinic (P2₁/c)": {"search": "PET-MAD relaxed 4 starts, of which 4 kept this phase, and r²SCAN+rVV10 refined 5.", "r²SCAN+rVV10": {"a_b_c_A": [5.125, 4.916, 5.32], "angles_deg": [98.0, 90.0, 90.0], "volume_per_cation_site_A3": 33.18, "by_element": {"Hf": {"coordination": 6.6, "bond_A": 2.106, "bader_charge_e": 2.67}, "O": {"coordination": 3.4, "bond_A": 2.106, "bader_charge_e": -1.36}}, "mean_stress_in_the_plane_GPa": -10.1}, "r²SCAN": {"a_b_c_A": [5.14, 4.929, 5.354], "angles_deg": [98.2, 90.0, 90.0]}, "PBEsol": {"a_b_c_A": [5.122, 4.916, 5.335], "angles_deg": [98.3, 90.0, 90.0]}, "LDA": {"a_b_c_A": [5.078, 4.877, 5.281], "angles_deg": [98.4, 90.0, 90.0]}, "gap_eV": {"r²SCAN+rVV10": 2.0, "r²SCAN": 1.96, "PBEsol": 1.52, "LDA": 1.43, "HSE06": 2.68}, "last_filled_and_first_empty_levels'_shifts_from_the_polar_phase_eV": {"HSE06": [-0.03, -0.2]}, "lowest_sites_found": [{"what": "anion vacancy", "bonded_sites": ["Hf", "Hf", "Hf", "Hf"]}]}, "antipolar orthorhombic (Pbca)": {"search": "PET-MAD relaxed 2 starts, of which 2 kept this phase, and r²SCAN+rVV10 refined 2.", "r²SCAN+rVV10": {"a_b_c_A": [5.125, 4.916, 5.222], "volume_per_cation_site_A3": 32.89, "by_element": {"Hf": {"coordination": 6.7, "bond_A": 2.133, "bader_charge_e": 2.69}, "O": {"coordination": 3.4, "bond_A": 2.131, "bader_charge_e": -1.37}}, "mean_stress_in_the_plane_GPa": 0.9}, "r²SCAN": {"a_b_c_A": [5.14, 4.929, 5.233]}, "PBEsol": {"a_b_c_A": [5.122, 4.916, 5.22]}, "LDA": {"a_b_c_A": [5.078, 4.877, 5.178]}, "gap_eV": {"r²SCAN+rVV10": 2.07, "r²SCAN": 2.06, "PBEsol": 1.65, "LDA": 1.57, "HSE06": 2.74}, "last_filled_and_first_empty_levels'_shifts_from_the_polar_phase_eV": {"HSE06": [0.01, -0.09]}, "lowest_sites_found": [{"what": "anion vacancy", "bonded_sites": ["Hf", "Hf", "Hf", "Hf"]}]}, "tetragonal (P4₂/nmc)": {"search": "PET-MAD relaxed 2 starts, of which 2 kept this phase, and r²SCAN+rVV10 refined 3.", "r²SCAN+rVV10": {"a_b_c_A": [5.125, 4.916, 5.191], "volume_per_cation_site_A3": 32.7, "by_element": {"Hf": {"coordination": 6.5, "bond_A": 2.131, "bader_charge_e": 2.7}, "O": {"coordination": 3.3, "bond_A": 2.131, "bader_charge_e": -1.37}}, "mean_stress_in_the_plane_GPa": -2.8, "rms_shift_from_the_pure_phase_A": 0.05, "share_of_Hf_and_Zr_with_eight_bonds_of_those_that_vacancies_allow": 1}, "r²SCAN": {"a_b_c_A": [5.14, 4.929, 5.216], "angles_deg": [90.1, 90.0, 90.0]}, "PBEsol": {"a_b_c_A": [5.122, 4.916, 5.183]}, "LDA": {"a_b_c_A": [5.078, 4.877, 5.118]}, "gap_eV": {"r²SCAN+rVV10": 1.97, "r²SCAN": 1.97, "PBEsol": 1.61, "LDA": 1.53, "HSE06": 2.63}, "last_filled_and_first_empty_levels'_shifts_from_the_polar_phase_eV": {"HSE06": [0.18, -0.03]}, "lowest_sites_found": [{"what": "anion vacancy", "bonded_sites": ["Hf", "Hf", "Hf", "Hf"]}]}, "non-polar orthorhombic (Pbcn)": {"search": "PET-MAD relaxed 1 start, of which 1 kept this phase, and r²SCAN+rVV10 refined 2.", "r²SCAN+rVV10": {"a_b_c_A": [5.125, 4.916, 5.709], "volume_per_cation_site_A3": 35.96, "by_element": {"Hf": {"coordination": 5.7, "bond_A": 2.075, "bader_charge_e": 2.7}, "O": {"coordination": 2.9, "bond_A": 2.075, "bader_charge_e": -1.37}}, "mean_stress_in_the_plane_GPa": -2.5}, "r²SCAN": {"a_b_c_A": [5.14, 4.929, 5.737]}, "PBEsol": {"a_b_c_A": [5.122, 4.916, 5.716], "angles_deg": [90.0, 89.9, 90.0]}, "LDA": {"a_b_c_A": [5.078, 4.877, 5.646], "angles_deg": [90.0, 89.8, 90.0]}, "gap_eV": {"r²SCAN+rVV10": 2.2, "r²SCAN": 2.19, "PBEsol": 1.8, "LDA": 1.74, "HSE06": 2.9}, "last_filled_and_first_empty_levels'_shifts_from_the_polar_phase_eV": {"HSE06": [0.08, 0.14]}, "lowest_sites_found": [{"what": "anion vacancy", "bonded_sites": ["Hf", "Hf", "Hf"]}]}, "best-oriented polar": {"search": "PET-MAD relaxed 2 starts, of which 2 kept this phase, and r²SCAN+rVV10 refined 3.", "r²SCAN+rVV10": {"a_b_c_A": [5.125, 4.916, 5.245], "volume_per_cation_site_A3": 33.04, "by_element": {"Hf": {"coordination": 6.6, "bond_A": 2.129, "bader_charge_e": 2.69}, "O": {"coordination": 3.4, "bond_A": 2.128, "bader_charge_e": -1.37}}, "mean_stress_in_the_plane_GPa": -0.2}, "r²SCAN": {"a_b_c_A": [5.14, 4.929, 5.26]}, "PBEsol": {"a_b_c_A": [5.122, 4.916, 5.241]}, "LDA": {"a_b_c_A": [5.078, 4.877, 5.195]}, "gap_eV": {"r²SCAN+rVV10": 2.08, "r²SCAN": 2.07, "PBEsol": 1.7, "LDA": 1.64, "HSE06": 2.75}, "last_filled_and_first_empty_levels'_shifts_from_the_polar_phase_eV": {"HSE06": [0.02, -0.07]}}}, "r²SCAN+rVV10_structure_of_the_polar_phase": {"cell_A": [[10.25, 0.0, 0.0], [0.0, 9.833, 0.0], [0.001, 0.005, 10.207]], "fractional_positions": {"Hf": "0.0188 0.0097 0.0017; 0.0175 0.0101 0.4988; 0.9831 0.2407 0.2499; 0.9827 0.2401 0.7503; 0.0169 0.5098 0.9989; 0.0166 0.5100 0.5007; 0.9835 0.7410 0.2497; 0.9834 0.7410 0.7504; 0.2342 0.0110 0.2466; 0.2333 0.0094 0.7502; 0.2634 0.2383 0.0030; 0.2673 0.2401 0.4991; 0.2332 0.5093 0.2502; 0.2332 0.5094 0.7499; 0.2671 0.7396 0.9998; 0.2666 0.7411 0.4997; 0.5167 0.0096 0.9999; 0.5164 0.0098 0.5001; 0.4834 0.2399 0.2503; 0.4824 0.2403 0.7511; 0.5164 0.5088 0.9997; 0.5165 0.5099 0.5003; 0.4829 0.7400 0.2498; 0.4835 0.7402 0.7500; 0.7336 0.0098 0.2503; 0.7333 0.0101 0.7500; 0.7672 0.2404 0.9997; 0.7668 0.2402 0.5001; 0.7330 0.5099 0.2501; 0.7332 0.5097 0.7500; 0.7669 0.7402 0.9998; 0.7667 0.7405 0.5001", "O": "0.1212 0.1483 0.3698; 0.1300 0.1486 0.6248; 0.1191 0.1490 0.8800; 0.0660 0.4093 0.1792; 0.1857 0.4134 0.4340; 0.0635 0.4136 0.6844; 0.1863 0.4129 0.9338; 0.1296 0.6478 0.1253; 0.1196 0.6476 0.3746; 0.1301 0.6483 0.6250; 0.1201 0.6474 0.8748; 0.0643 0.9166 0.1848; 0.1859 0.9141 0.4351; 0.0633 0.9144 0.6842; 0.1861 0.9117 0.9322; 0.3794 0.1019 0.1250; 0.3706 0.1019 0.3754; 0.3800 0.1023 0.6254; 0.3687 0.1019 0.8758; 0.3100 0.3323 0.1875; 0.4364 0.3367 0.4339; 0.3139 0.3368 0.6833; 0.4352 0.3346 0.9371; 0.3795 0.6000 0.1251; 0.3697 0.6020 0.3749; 0.3800 0.6026 0.6250; 0.3701 0.6015 0.8748; 0.3138 0.8353 0.1830; 0.4364 0.8363 0.4339; 0.3139 0.8372 0.6840; 0.4365 0.8362 0.9341; 0.6312 0.1472 0.1251; 0.6201 0.1481 0.3750; 0.6298 0.1483 0.6252; 0.6196 0.1477 0.8752; 0.5626 0.4133 0.1846; 0.6864 0.4138 0.4345; 0.5633 0.4136 0.6849; 0.6856 0.4129 0.9337; 0.6299 0.6477 0.1249; 0.6198 0.6481 0.3752; 0.6302 0.6478 0.6250; 0.6199 0.6477 0.8749; 0.5638 0.9135 0.1844; 0.6861 0.9136 0.4336; 0.5639 0.9134 0.6839; 0.6861 0.9133 0.9340; 0.8847 0.1048 0.1249; 0.8700 0.1021 0.3750; 0.8802 0.1020 0.6247; 0.8698 0.1019 0.8751; 0.8131 0.3372 0.1838; 0.9369 0.3364 0.4345; 0.8140 0.3365 0.6838; 0.9350 0.3377 0.9323; 0.8805 0.6020 0.1253; 0.8700 0.6026 0.3747; 0.8800 0.6025 0.6250; 0.8696 0.6022 0.8747; 0.8146 0.8377 0.1834; 0.9361 0.8370 0.4337; 0.8137 0.8366 0.6843; 0.9371 0.8355 0.9353"}}, "run_times": ["one phase's search with PET-MAD, and its r²SCAN+rVV10 relaxations in our DFT code, 5 runs (96 atoms): 79 to 106 s each on 4 vCPUs (AMD EPYC).", "r²SCAN+rVV10 single points in our DFT code with a vacancy on each distinct site, and relaxations with steps from PET-MAD, 5 runs (95 atoms): 185 to 441 s each on 4 vCPUs (AMD EPYC).", "tighter r²SCAN+rVV10 relaxations of the phases in our DFT code, 7 runs (95 atoms): 54 to 476 s each on 8 vCPUs (AMD EPYC, Intel Xeon).", "one phase's r²SCAN+rVV10 relaxations in our DFT code as a clamped film, with starts and steps from PET-MAD, 6 runs (95 atoms): 340 to 1,389 s each on 8 vCPUs (AMD EPYC, Intel Xeon).", "r²SCAN+rVV10 single points in our DFT code, with a search for lower electronic states and Bader charges (95 atoms): 7,746 s on 8 vCPUs (Intel Xeon).", "the phases, bands and saddle relaxed again in r²SCAN, in our DFT code, with steps from PET-MAD (95 atoms): 3,000 s on 8 vCPUs (AMD EPYC).", "tighter r²SCAN relaxations of the phases in our DFT code (95 atoms): 1,067 s on 8 vCPUs (Intel Xeon).", "r²SCAN single points in our DFT code, with a search for lower electronic states (95 atoms): 1,645 s on 8 vCPUs (Intel Xeon).", "the phases, bands and saddle relaxed again in PBEsol, in our DFT code, with steps from PET-MAD (95 atoms): 1,827 s on 8 vCPUs (AMD EPYC).", "tighter PBEsol relaxations of the phases in our DFT code (95 atoms): 441 s on 8 vCPUs (Intel Xeon).", "PBEsol single points in our DFT code, with a search for lower electronic states (95 atoms): 412 s on 8 vCPUs (Intel Xeon).", "the phases, bands and saddle relaxed again in LDA, in our DFT code, with steps from PET-MAD (95 atoms): 2,460 s on 8 vCPUs (AMD EPYC).", "tighter LDA relaxations of the phases in our DFT code (95 atoms): 405 s on 8 vCPUs (Intel Xeon).", "LDA single points in our DFT code, with a search for lower electronic states (95 atoms): 178 s on 8 vCPUs (AMD EPYC).", "HSE06 single points in our DFT code, with a search for lower electronic states (95 atoms): 4,083 s on 16 vCPUs (Intel Xeon)."]}